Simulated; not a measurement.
{"property": "how strain changes a hop's barrier", "host": "wurtzite ZnO", "formula": "ZnO", "defect": "an interstitial Sn", "symbol": "Sn_i", "method": "Plane-wave PAW DFT, in a supercell of 140 sites with one k-point away from Γ, Gaussian smearing of 0.01 eV and no symmetry, at 0 K and without vibrations, dispersion or spin–orbit coupling. The starts are the lowest form and the highest saddle of the lowest path for long-range travel that a search with elastic bands had found in r²SCAN, without strain and with an older build. r²SCAN relaxed the atoms to 0.005 eV/Å without strain, and to 0.01 at each strain of the series. The saddle, to twice those forces, came from a minimum-mode search that tested its curvature and order once but not its ends, and was mostly followed by relaxations across that mode and our own Newton steps along it. HSE06 and PBEsol each moved the atoms again, without strain. Each method has its own lattice and elastic constants, and its cutoff's middle is 570 eV in r²SCAN, 510 eV in HSE06 and 510 eV in PBEsol. Each relaxed cell was searched for lower electronic states. A strained one starts from the unstrained structure and magnetic order, so another form may come lower under strain. Dipoles come from the stress less the perfect supercell's, averaged over the defect's own symmetry. Charged formation energies have Kumagai and Oba's correction, with r²SCAN's static permittivity and its slope in the strain. Their dipoles take the band edge's own slope, in place of the program's estimated offset. A barrier is a plain difference of energies.", "known_error": "This kind missed its check against measurements. The main methods missed five measured migration volumes, all small, by 93% of their mean size on average. Only one was in a host with a gap, germanium, where r²SCAN has the right sign but over twice the size. No saddle's anisotropy was checked. A migration volume can depend on the supercell's size, mostly in oxides and Ge. In r²SCAN a larger supercell changed 13 of 77 migration volumes by over 10% and 0.5 Å³, with a median of 19% among those. Ten of them were among the 32 in oxides, and two among the five in Ge.", "definitions": "Strain and stress are positive in tension. The conventional cell's a lies along x and its b in the plane of x and y, and tensors are listed as xx, yy, zz, yz, xz and xy. The elastic dipole is minus the formation energy's slope in the strain, with the atoms' chemical potentials fixed. The relaxation volume is that energy's slope in the pressure, where 1 Å³ is 6.24 meV/GPa. It's the crystal's change of volume at a fixed number of sites. An atom's listed neighbours are only its nearest, and may leave out bonds that are over about a tenth longer. A charged defect's values depend on where its electrons go, and have the Fermi level tied to the valence band's top unless they name the conduction band. Where a strain splits either edge, dipoles and slopes take its mean. The barrier is the saddle's energy over the lowest form's, which needn't lie beside it, and leaves out the defect's formation. The migration dipole is the saddle's less the mean over the lowest form's orientations, and a positive migration volume means that pressure raises the barrier. Under biaxial strain the crystal is a film on the named plane with a free face, and under uniaxial stress a bar along the named direction with free sides, both by linear elasticity. Slopes are for the printed orientation under each equivalent plane or direction. The series takes at each sign the one that lowers the energy most, as if the defect could turn, and does so for the form and the saddle separately, so it gives the easiest copy of this hop, which needn't be enough for long-range travel. The barrier's slopes hold only while a strain splits the lowest form's orientations by less than kT.", "notes": ["In its lowest form the added Sn has taken a site of Zn, and the lattice nearby has made room for the Zn that it ousted.", "Another saddle on the path lay within 0.15 eV of this one, and could become the highest under strain.", "This charge needn't be the stable one at a given Fermi level.", "Without strain, one such path runs only within one plane, or any equivalent one, and the search found none as low that spreads further."], "host_crystal": {"space_group": "P6_3mc", "a_b_c_Å": {"r²SCAN": [3.236, 3.236, 5.211], "HSE06": [3.249, 3.249, 5.221], "PBEsol": [3.23, 3.23, 5.213]}, "volume_per_atom_Å3": {"r²SCAN": 11.81, "HSE06": 11.94, "PBEsol": 11.77}, "bulk_modulus_GPa": {"r²SCAN": 150, "HSE06": 145, "PBEsol": 145}, "elastic_constants_in_r²SCAN_GPa": {"C11": 210, "C12": 130, "C13": 113, "C33": 222, "C44": 38, "C66": 40}, "band_gap_eV": {"r²SCAN": 1.26, "HSE06": 2.52, "PBEsol": 0.72}, "gap_under_pressure_meV_per_GPa": {"r²SCAN": 10.3, "HSE06": 16.1, "PBEsol": 9.9}}, "lowest_form": {"charge": 2, "net_spin_μB": 0, "structure_in_r²SCAN": {"point_group_within_0.1_Å": "1", "in_words": "One Sn has 3 O at 2.09 to 2.11 Å, and lies 0.19 Å from a site of Zn, which in the perfect crystal has 4 neighbours at a mean 1.97 Å. One Zn lies between the sites, with 3 O at 1.91 to 1.96 Å, 1 O at 2.20 Å and 3 Zn at 2.45 to 2.52 Å. One Zn lies between the sites, with 4 O at 1.86 to 2.15 Å, 1 Zn at 2.45 Å and 1 Zn at 2.62 Å. A site of Zn, which in the perfect crystal has 4 neighbours at a mean 1.97 Å, is empty, with 2 O at 1.92 to 2.02 Å and 2 O at 2.21 to 2.28 Å from its middle. The host's other largest moves are O by 0.79 Å, Zn by 0.38 Å, O by 0.33 Å and Zn by 0.31 Å.", "nearest_atoms_Å": ["Zn 0.44 0.97 0.28", "Zn 1.52 -0.18 -1.60", "Sn -3.33 -0.80 1.95", "O 3.17 -1.02 -1.40", "O 1.48 0.12 1.64", "O -0.24 -0.93 -1.42", "O -1.22 0.31 0.99", "O 1.31 1.83 -1.25", "O -5.18 -0.02 1.36", "O -3.55 -2.81 1.36", "O -3.57 -0.93 4.05", "O 1.42 -0.01 -3.73", "O -0.10 2.85 1.27", "Zn -0.38 3.06 -0.76", "Zn 1.56 2.06 2.26", "Zn 3.19 -1.05 -3.43"]}, "Bader_charges_and_volumes_in_r²SCAN": "Sn +1.51 e and 18.2 Å³; Zn +1.20 e and 9.1 Å³; Zn +1.23 e and 10.4 Å³; the perfect host's O -1.29 e and 13.1 Å³; the perfect host's Zn +1.29 e and 10.5 Å³", "elastic_dipole_eV": {"r²SCAN": [29.4, 26.6, 25.2, -1.0, -0.9, 1.1], "HSE06": [28.3, 25.3, 23.7, -1.0, -1.1, 1.2], "PBEsol": [27.9, 25.4, 24.0, -0.8, -0.4, 0.3]}, "relaxation_volume_Å3": {"r²SCAN": 28.8, "HSE06": 28.4, "PBEsol": 28.3}, "relaxation_volume_with_the_Fermi_level_at_the_conduction_band_Å3": {"r²SCAN": 32.1, "HSE06": 33.6, "PBEsol": 31.5}}, "saddle": {"charge": 2, "net_spin_μB": 0, "structure_in_r²SCAN": {"point_group_within_0.1_Å": "1", "in_words": "One Sn lies between the sites, with 2 O at 2.05 to 2.07 Å and 3 Zn at 2.67 to 2.84 Å. One O has 4 Zn at 1.89 to 2.03 Å, and lies 0.64 Å from a site of O, which in the perfect crystal has 4 neighbours at a mean 1.97 Å. One Zn lies between the sites, with 2 O at 1.87 to 1.89 Å, 3 Zn at 2.58 to 2.65 Å and 1 Sn at 2.67 Å. A site of Zn, which in the perfect crystal has 4 neighbours at a mean 1.97 Å, is empty, with 1 O at 2.15 Å, 2 O at 2.30 to 2.42 Å and 1 O at 2.58 Å from its middle. The host's other largest moves are Zn by 0.47 Å, O by 0.46 Å, Zn by 0.42 Å and O by 0.35 Å.", "nearest_atoms_Å": ["Sn 0.05 1.16 0.94", "O -1.31 -0.81 -0.59", "Zn 0.57 -0.85 -0.73", "O 2.39 -0.57 -0.38", "Zn -1.14 -2.51 0.45", "Zn -2.62 0.43 0.30", "Zn -1.18 -0.53 -2.60", "O 0.74 0.64 2.80", "O 0.71 2.71 -0.26", "Zn 2.49 -0.47 -2.44", "Zn -1.07 3.58 0.26", "Zn 0.82 2.61 3.31"]}, "Bader_charges_and_volumes_in_r²SCAN": "Sn +1.40 e and 17.8 Å³; O -1.25 e and 12.0 Å³; Zn +1.14 e and 10.2 Å³", "elastic_dipole_eV": {"r²SCAN": [25.5, 23.5, 23.7, 0.7, 2.1, 1.7], "HSE06": [25.1, 22.7, 22.5, 0.8, 2.3, 1.9], "PBEsol": [25.0, 23.0, 23.1, 0.4, 2.0, 1.4]}, "relaxation_volume_Å3": {"r²SCAN": 25.8, "HSE06": 25.9, "PBEsol": 26.1}, "relaxation_volume_with_the_Fermi_level_at_the_conduction_band_Å3": {"r²SCAN": 29.1, "HSE06": 31.0, "PBEsol": 29.3}}, "hop": {"largest_moves_between_its_ends": "Zn by (-0.1, 1.2, 0.7) Å and Sn by (-0.6, 0.7, 0.6) Å", "barrier_eV": {"r²SCAN": 0.95, "HSE06": 1.04, "PBEsol": 0.92}, "migration_dipole_eV": {"r²SCAN": [-2.6, -4.5, -1.5, 0.7, 2.1, 1.7], "HSE06": [-1.7, -4.1, -1.2, 0.8, 2.3, 1.9], "PBEsol": [-1.6, -3.6, -0.9, 0.4, 2.0, 1.4]}, "migration_volume_Å3": {"r²SCAN": -3.0, "HSE06": -2.6, "PBEsol": -2.2}, "slopes_of_the_barrier": {"meV_per_%_of_biaxial_strain": {"(0 0 1)": {"r²SCAN": 56, "HSE06": 47, "PBEsol": 43}}, "meV_per_%_of_strain_under_uniaxial_stress": {"[1 0 0], [1 1 0]": {"r²SCAN": 0, "HSE06": -3, "PBEsol": -1}, "[0 1 0]": {"r²SCAN": 44, "HSE06": 46, "PBEsol": 36}}}, "classical_rates_with_an_assumed_prefactor_of_1e13_per_s": {"at_400_°C": {"log10_of_hops_per_s": {"r²SCAN": 5.9, "HSE06": 5.2, "PBEsol": 6.1}, "factor_at_1_GPa_of_pressure": {"r²SCAN": 1.4, "HSE06": 1.3, "PBEsol": 1.3}, "range_of_the_methods_in_decades": 0.9}}}, "agreement_of_the_methods": "Each of the defect's volumes and slopes has 3 methods. Of the 7 that aren't close to zero, they agree on every sign, and their range is a median 6% of the largest size.", "series_in_r²SCAN": {"hydrostatic_pressure": {"volume_change_%": [-1.5, 0.0, 1.5], "pressure_GPa": [2.33, 0.0, -2.17], "lowest_form": {"mean_distance_from_Sn_to_its_3_nearest_O_Å": [2.096, 2.103, 2.109]}, "saddle": {"mean_distance_from_Sn_to_its_2_nearest_O_Å": [2.057, 2.062, 2.068]}, "barrier_eV": [0.9, 0.947, 0.985]}, "biaxial_strain_on_(0 0 1)": {"strain_%": [-2.0, -1.0, 0.0, 1.0, 2.0], "stress_GPa": [-4.6, -2.27, 0.0, 2.19, 4.27], "volume_change_per_unit_strain": 0.98, "lowest_form": {"mean_distance_from_Sn_to_its_3_nearest_O_Å": [2.094, 2.098, 2.103, 2.107, 2.112]}, "saddle": {"mean_distance_from_Sn_to_its_2_nearest_O_Å": [2.062, 2.062, 2.062, 2.062, 2.062]}, "barrier_eV": [0.832, 0.89, 0.947, 1.0, 1.048]}, "uniaxial_stress_along_[1 0 0]_unless_another_is_named": {"strain_%": [-1.0, 0.0, 1.0], "stress_GPa": [-1.21, 0.0, 1.18], "volume_change_per_unit_strain": 0.26, "lowest_form": {"direction": ["[0 1 0]", null, "[1 0 0]"], "mean_distance_from_Sn_to_its_3_nearest_O_Å": [2.1, 2.103, 2.103]}, "saddle": {"direction": ["[0 1 0]", null, "[1 0 0]"], "mean_distance_from_Sn_to_its_2_nearest_O_Å": [2.062, 2.062, 2.063]}, "barrier_eV": [0.926, 0.947, 0.968]}}, "run_times": ["r²SCAN relaxation and search for lower states of the perfect supercell, in the DFT code (140 atoms): 112 s on 8 vCPUs (AMD EPYC).", "r²SCAN relaxation and search for lower states, in the DFT code (141 atoms): 213 s on 8 vCPUs (AMD EPYC 9755).", "r²SCAN relaxations and searches for lower states under strain of the perfect supercell, in the DFT code, 4 runs (140 atoms): 156 to 310 s each on 8 vCPUs (AMD EPYC).", "r²SCAN relaxations and searches for lower states under strain, in the DFT code (141 atoms): 1,658 s on 8 vCPUs (AMD EPYC 9755).", "r²SCAN saddle search and search for lower states, in the DFT code (141 atoms): 2,006 s on 8 vCPUs (Intel Xeon).", "r²SCAN saddle searches and searches for lower states under strain, in the DFT code (141 atoms): 2,819 s on 8 vCPUs (Intel Xeon).", "HSE06 relaxation and search for lower states of the perfect supercell, in the DFT code (140 atoms): 24 s on one H200.", "HSE06 relaxation and search for lower states, in the DFT code (141 atoms): 878 s on 16 vCPUs (Intel Xeon).", "HSE06 saddle search and search for lower states, in the DFT code (141 atoms): 718 s on 16 vCPUs (AMD EPYC).", "PBEsol relaxation and search for lower states of the perfect supercell, in the DFT code (140 atoms): 54 s on 8 vCPUs (AMD EPYC).", "PBEsol relaxation and search for lower states, in the DFT code (141 atoms): 113 s on 8 vCPUs (Intel Xeon).", "PBEsol saddle search and search for lower states, in the DFT code (141 atoms): 421 s on 8 vCPUs (Intel Xeon)."]}